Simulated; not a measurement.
{"formula": "ScCu6Si2", "space_group": "P4/mmm", "property": "electric field gradients and quadrupole couplings", "method": {"name": "r²SCAN", "program": "dft", "known_error": "In our tests on 74 crystals, 83 quadrupole couplings of various elements lay typically 10% from the measured ones, and within 25% four times in five, though small ones can be far off."}, "notes": ["The gradients are for atoms at rest. Vzz is the tensor's principal value of largest size. A coupling is the size of eQVzz/h, for the isotope's tabulated quadrupole moment Q (Stone, IAEA, INDC(NDS)-0833, 2021). A site's number counts its element's sites in the structure's order."], "caution": "Some of these results are doubtful; see the notes after them.", "structure": {"cell": {"a": 3.836, "c": 8.066}, "sites": [["Sc", "1a", 0, 0, 0], ["Cu", "1b", 0, 0, 0.5], ["Cu", "1d", 0.5, 0.5, 0.5], ["Cu", "4i", 0, 0.5, 0.301], ["Si", "2h", 0.5, 0.5, 0.1417]], "relaxed_in": "r²SCAN", "starting_structure": "a calculated one from the Alexandria database"}, "values": {"sites": {"Sc": {"Vzz_1e21_V_per_m2": 0.45, "asymmetry": 0.0, "isotope": "45Sc", "quadrupole_coupling_size_MHz": 2.42, "highest_NQR_line_MHz": 0.518}, "Cu1": {"Vzz_1e21_V_per_m2": 1.03, "asymmetry": 0.0, "Vzz_axis": "along c", "isotope": "63Cu", "quadrupole_coupling_size_MHz": 5.47, "highest_NQR_line_MHz": 2.74}, "Cu2": {"Vzz_1e21_V_per_m2": 2.6, "asymmetry": 0.0, "Vzz_axis": "along c", "isotope": "63Cu", "quadrupole_coupling_size_MHz": 13.9, "highest_NQR_line_MHz": 6.93}, "Cu3": {"Vzz_1e21_V_per_m2": -0.37, "asymmetry": 0.38, "Vzz_axis": "at right angles to c", "isotope": "63Cu", "quadrupole_coupling_size_MHz": 1.99, "highest_NQR_line_MHz": 1.02}, "Si": {"Vzz_1e21_V_per_m2": 1.35, "asymmetry": 0.0}}}, "ground_state": {"method": "r²SCAN", "program": "dft", "energy_above_hull_meV_per_atom": 39, "magnetic_order": "none"}, "notes_on_the_results": {"notes": ["At Cu1, a coarser mesh of k-points changes the gradient by 6%.", "By Löwdin's projections, Cu1's d orbitals hold 9.81 electrons, and dxy + dx²−y² − (dxz + dyz)/2 − dz² is 0.00, with z along the axis of Vzz; Cu2's d orbitals hold 9.78 electrons, and dxy + dx²−y² − (dxz + dyz)/2 − dz² is +0.02, with z along the axis of Vzz; Cu3's d orbitals hold 9.74 electrons, and dxy + dx²−y² − (dxz + dyz)/2 − dz² is −0.05, with z along the axis of Vzz. These counts move charge from anions to cations, so they compare only between sites with like neighbours, and to about 0.03 electron. A positive imbalance makes Vzz more positive, but uneven p orbitals, which aren't counted, often outweigh it.", "At Sc and Si, a coarser mesh of k-points may change the gradient by up to a quarter, or by 0.04 × 10²¹ V/m² where it is small."]}, "run_times": {"this_property": ["r²SCAN single point with electric field gradients (9 atoms, 3,150 k-points): 19 s on 16 vCPUs (AMD EPYC).", "r²SCAN single point with electric field gradients (9 atoms, 1,568 k-points): 38 s on 4 vCPUs (AMD EPYC).", "r²SCAN single point (9 atoms, 726 k-points): 36 s on 4 vCPUs (AMD EPYC).", "Together these used 10 vCPU-minutes."]}}